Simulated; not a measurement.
{"formula": "CuAlSnSe4", "space_group": "I-4", "property": "point defect", "of": {"defect": "Cu vacancy"}, "method": {"name": "DD-RSH-CAM supercell at one k-point, with the atoms held where r²SCAN+rVV10 left them after a search in PBEsol, and corrected for its size", "program": "VASP 6.6.1, with our DFT code for the band gap and the permittivities, and pydefect 0.10.1 for the correction"}, "notes": ["Charges from +1 to −1 were calculated, in a supercell of 56 atoms whose images lie 11.1 Å apart. There, at one mean-value k-point, away from Γ, VASP relaxed six defect structures with PBEsol, and then, with r²SCAN+rVV10, the best at each charge that the defect held. A relaxation stops, often at its first step in the second functional, once it is predicted to gain under 4 meV more in the first or 8 meV in the second, and that gain is counted. One that runs out of steps may have up to 50 meV left. The size correction (after Kumagai and Oba) uses a static permittivity of 10.0 to 11.6 by axis.", "A shallow level's depth isn't the hybrid's own, since the model takes its mass and permittivity from the study in r²SCAN.", "The remaining notes are on the crystal's structure and ground state.", "r²SCAN+rVV10 puts Cu's and Ag's filled d levels too high, so such a compound's gap is typically 0.6 to 1.1 eV too narrow, and can close."], "caution": "Some of these results are doubtful; see the notes after them.", "structure": {"cell": {"a": 5.561, "c": 11.12}, "sites": [["Cu", "2a", 0, 0, 0], ["Al", "2b", 0, 0, 0.5], ["Sn", "2c", 0, 0.5, 0.25], ["Se", "8g", 0.2257, 0.2719, 0.6244]], "relaxed_in": "r²SCAN+rVV10", "starting_structure": "a calculated one from the Materials Project"}, "values": {"host_band_gap_eV": 1.98, "stable_charges": [0, -1], "transition_levels": [{"charges": "0/-1", "above_valence_band_eV": 0.07, "below_conduction_band_eV": 1.91, "kind": "shallow acceptor"}]}, "ground_state": {"method": "r²SCAN+rVV10", "program": "our DFT code", "energy_above_hull_meV_per_atom": 11, "magnetic_order": "none"}, "notes_on_the_results": {"notes": ["VASP then ran DD-RSH-CAM on two of the defect's structures and on the perfect cell, with the atoms held. Those are the states that were stable in r²SCAN or might become so, and the hybrid hasn't tested any other charge. The valence-band top is the perfect cell's highest level, moved by r²SCAN's step from its k-point to the true top, and the gap of 2.0 eV is DD-RSH-CAM's by our DFT code. These values leave out spin–orbit coupling, which narrows the ground state's gap by 0.04 eV. DD-RSH-CAM's share of exact exchange falls from 100% at short range to 12% at long range, which is the inverse of the crystal's electronic permittivity, and is half way between at 0.4 Å. In our tests DD-RSH-CAM gives Cu₂O its measured gap, but makes those of CuCl, CuBr and CuI 0.5 to 0.8 eV too wide.", "As the Fermi level rises through the gap, the defect's charge goes from 0 to −1. (0/−1) is shallow: no deeper state of its hole was found, and a hydrogen-like model with a calculated band mass of 0.57 free-electron masses binds it by roughly 0.07 eV. No positive state was found to be stable in the gap.", "Counting from the valence-band top, the study from r²SCAN+rVV10's energies, in HSE06's gap of 1.6 eV, has (0/−1) shallow, about 0.07 eV from the valence-band top by a hydrogen-like model.", "At a charge of −1, its 4 nearest Se (at first 2.42 Å away) move about 0.1 Å inwards.", "In DD-RSH-CAM some of the charge is in a band at a charge of 0, so that state is left out.", "These further numbers aren't settled. A state at a charge of 0 isn't counted, since some of the charge is in a band. If it is counted, then by DD-RSH-CAM's own states, at 0 and −1, (0/−1) lies 0.19 eV above the valence-band top. The energy of so spread a hole depends on the cell. At its one k-point, the perfect crystal's highest filled level lies 0.11 eV below the valence-band top, and the hole gains up to 0.20 eV by exchange with itself."], "on_the_method": {"known_error": "This sort of defect wasn't checked systematically, but donors' levels deeper than 0.1 eV were 0.4 eV from measured ones on average, and anion vacancies' 0.2 eV."}}, "run_times": {"this_property": ["Our DFT code, r²SCAN DFPT permittivity and Born charges with their ground state (7 atoms, 128 k-points, 432-point k-mesh for the density and further k-points of its own for the field's response): 56 s on 16 vCPUs (AMD EPYC).", "Our DFT code, RPA@r²SCAN dielectric matrix at one q-point with its ground state (7 atoms, 4 k-points, 717 empty bands, 150 eV screening cutoff): 18 s on 16 vCPUs (Intel Xeon).", "Our DFT code, DD-RSH-CAM single point (7 atoms, 5×5×5 k-mesh): 1.7 min on 16 vCPUs (Intel Xeon).", "Our DFT code, DD-RSH-CAM's screened stand-in single point with band energies (7 atoms, 5×5×5 k-mesh, bands at 2 k-points): 1.9 min on 16 vCPUs (Intel Xeon).", "Our DFT code, r²SCAN single point, 2 runs (7 atoms): 9 s (4×4×4 k-mesh) and 14 s (245 k-points) on 4 vCPUs (AMD EPYC).", "Our DFT code, r²SCAN single point with band energies, 2 runs (7 atoms, 128 k-points): 9 s (bands at 3 k-points) and 23 s (bands at 126 k-points) on 4 vCPUs (AMD EPYC).", "Our DFT code, HSE06 single point with band energies (7 atoms, 5×5×5 k-mesh, bands at 2 k-points): 74 s on 16 vCPUs (Intel Xeon).", "Our DFT code, r²SCAN single point with band energies (7 atoms, 128 k-points, bands at 4 k-points): 13 s on 4 vCPUs (Intel Xeon).", "Our DFT code, r²SCAN DFPT Γ-point phonons, permittivity and Born charges with their ground state (7 atoms, 128 k-points, 432-point k-mesh for the density and further k-points of its own for the field's response): 2.2 min on 16 vCPUs (Intel Xeon).", "pydefect, finite-size charge corrections, 6 runs: 2 s each on 4 vCPUs (AMD EPYC), summing to 12 s.", "Its runs, timed or not, include those on the perfect crystal, and the semilocal search for the defect's structures."]}}